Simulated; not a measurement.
{"formula": "Ca2RhO4", "space_group": "I4_1/acd", "property": "magnetic ground state among collinear orders", "method": {"name": "r²SCAN", "program": "dft", "known_error": "On oxides and halides that come out as metals without a U in our tests, it told rightly whether a magnet has a net moment or is an antiferromagnet in 25 of 44, and gave moments to 32 of 38 that have no magnetic order. Its competing phases and elements may have used any of our builds. Put on one zero, their energies agreed within 0.13 meV per atom in nine of ten, but about one magnetic run in fifty ended in another state."}, "notes": ["The moments are spins alone, and a site's is that within a sphere whose radius is about 0.4 of its atom's shortest bond. That holds only a third to three quarters of a 4d or 5d ion's spin.", "A label such as O2 counts that element's sites, in the structure's order.", "Without a U, r²SCAN can turn an insulating oxide or halide with moments into a metal.", "r²SCAN can give a metal moments that are too large, or that the real one lacks, and can choose the wrong order."], "caution": "Some of these results are doubtful; see the notes after them.", "structure": {"origin_choice": 2, "cell": {"a": 5.282, "c": 24.823}, "sites": [["Ca", "16d", 0, 0.25, 0.049], ["Rh", "8a", 0, 0.25, 0.375], ["O", "16d", 0, 0.25, 0.2926], ["O", "16f", 0.1795, 0.4295, 0.125]], "relaxed_in": "r²SCAN", "starting_structure": "a guess, made by putting other elements into another crystal's structure, and relaxing or resizing it with learned potentials"}, "values": {"magnetic_order": "ferromagnetic", "kind_of_order_is_decided_in_this_method": false, "net_moment_μB_per_formula_unit": 1.0, "magnetisation_T": 0.13, "site_moments_μB": {"Rh": 0.52, "O2": 0.14}, "spin_polarisation_at_fermi_level_percent": -100, "whole_band_gap_of_the_insulating_spin_eV": 1.59, "list_of_orders": [{"order": "parallel spins", "energy_meV_per_magnetic_atom": 0}, {"order": "spins opposed in none of the Rh–Rh pairs at 3.74 Å and half at 6.74 Å", "energy_meV_per_magnetic_atom": 0.5}, {"order": "spins opposed in none of the Rh–Rh pairs at 3.74 Å and all at 6.74 Å", "energy_meV_per_magnetic_atom": 0.9}, {"order": "spins opposed in half of the Rh–Rh pairs at 3.74 Å and half at 6.74 Å (0.4 μB on Rh)", "energy_meV_per_magnetic_atom": 51}]}, "ground_state": {"method": "r²SCAN", "program": "dft", "energy_above_hull_meV_per_atom": 48}, "notes_on_the_results": {"notes": ["By their coarse meshes of k-points, the list's energies can be several meV off.", "The polarisation is averaged over about 0.1 eV, and is negative since it favours the minority spin.", "Another structure of this formula, one from OQMD in space group Cmmm, lies 23 meV per atom below the crystal.", "The magnetic order is undecided, since the lowest states are too close to rank with confidence. One of them has opposed spins and no net moment, and the values are for another. The pairs that O bridges at over 140° are Rh–O–Rh at 3.74 Å (149°).", "This is the lowest state found from 11 collinear starts. The list's distances and energies, per Rh, are from rougher runs with fewer k-points, on the structure relaxed from parallel spins. With the two compared states relaxed and with the full k-points, the best other state of short period (spins opposed in none of the pairs at 3.74 Å and all at 6.74 Å) lies 1.2 meV per Rh higher. An order that turns over less often, as with two layers up and two down, or unevenly, as with one spin in four, lies closer to parallel spins, at +0.6 meV per Rh with the full k-points, but isn't counted as the best other state. The list leaves out the state without moments, which lies at +82.", "The Rh ions lie on a symmetry axis and, by a rough count from the net moment, may have their d level partly filled. Uniform strains that split it led to no clearly lower state, but no run started from a Jahn–Teller distortion that alternates from ion to ion. So r²SCAN could have missed a gap that needs such a distortion, or an order of the orbitals or charges.", "The ground state's Fermi level lies about 0.6 eV below a gap of about 0.7 eV, with 4 holes between them for every 28 atoms. It is a half-metal, with its gap in the majority spin.", "The ground state leaves out spin–orbit coupling, which is strong on Rh, and can change or remove the moments, and with them the order and any gap."]}}